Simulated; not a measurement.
{"formula": "Li2PdF6", "space_group": "P4_2/mnm", "property": "quasiparticle band gap", "method": {"name": "G₀W₀ from r²SCAN, without phonons or spin–orbit coupling, but for the values that name the coupling", "program": "dft", "known_error": "In our tests on nine compounds of Fe, Co, Ni, Ru or Pt without moments, whose gaps are under 3 eV, G₀W₀ from r²SCAN missed the measured gap by 0.25 eV on average, and was usually too wide."}, "notes": ["For the gap with spin–orbit coupling, each band edge is moved as the coupling moves it in r²SCAN.", "Excitons absorb light below this gap: in our calculations on halides by 0.1 eV in a network with a narrow gap, as in PbI₂, and by 0.5 to 2.3 eV where the gap is wide or the complexes are separate, as in NaCl, LiF and Cs₂TiBr₆.", "The DFT code gives the quasiparticle levels, and our own scripts extrapolate them in plane waves and k-points and interpolate them onto a denser mesh of k-points."], "caution": "Some of these results are doubtful; see the notes after them.", "structure": {"cell": {"a": 4.614, "c": 9.011}, "sites": [["Li", "4e", 0, 0, 0.3363], ["Pd", "2a", 0, 0, 0], ["F", "4f", 0.2939, 0.2939, 0], ["F", "8j", 0.3064, 0.3064, 0.3397]], "relaxed_in": "r²SCAN", "starting_structure": "a calculated one from the Materials Project"}, "values": {"band_gap_eV": 5.83, "gap_type": "direct, or nearly so", "valence_top_at": "A", "conduction_bottom_at": "A", "least_direct_gap_eV": 5.83, "numerical_error_eV": 0.07, "quasiparticle_weight_at_valence_top": 0.75, "quasiparticle_weight_at_conduction_bottom": 0.77, "gap_between_the_same_states_in_r²SCAN_eV": 2.49, "gap_between_the_same_states_with_bare_exchange_eV": 14.6, "band_gap_with_spin_orbit_eV": 5.82, "least_direct_gap_with_spin_orbit_eV": 5.82}, "ground_state": {"method": "r²SCAN", "program": "dft", "energy_above_hull_meV_per_atom": 0, "band_gap_eV": 2.49, "magnetic_order": "none"}, "notes_on_the_results": {"notes": ["Other k-points, in another valley or along a flat band, lie so near an edge in energy that whether the gap is direct is too close to tell. Taken at face value, the valence band is 0.03 eV lower at Z than at A, and the conduction band is 0.01 eV higher at M than at A.", "In r²SCAN the valence-band top is at M, where G₀W₀'s band is too near its own top to tell which is higher.", "In r²SCAN the conduction-band bottom is at M, where G₀W₀'s band is too near its own bottom to tell which is lower.", "On 32 k-points, with the screening and the empty bands cut off at 100 eV, G₀W₀'s gap is an unconverged 5.66 eV. Extrapolating the mesh, from 18 and 32 points, changes that by 0.00 eV. Extrapolating the basis, by runs with harder PAW files and cutoffs of up to 260 eV on a coarser mesh, and by a remainder that is fitted to higher cutoffs in small cells, changes it by +0.17 eV. The numerical error is about ±0.07 eV, mostly from the basis.", "G₀W₀ more than doubles r²SCAN's gap, so it depends more than usual on that start. In our tests on 14 such crystals, a start from HSE06 gave 0.1 to 1.3 eV more, with a median of 0.45.", "Spin–orbit coupling changes r²SCAN's gap by under 0.02 eV."]}, "run_times": {"this_property": ["G₀W₀@r²SCAN quasiparticle energies with their ground state, 5 runs (18 atoms): from 17 s (4 k-points, 502 bands, 100 eV screening cutoff) to 75 s (32 k-points, 502 bands, 100 eV screening cutoff) on 4 vCPUs (Intel Xeon), summing to 3.7 min.", "G₀W₀@r²SCAN quasiparticle energies with their ground state (18 atoms, 4 k-points, 1,892 bands, 260 eV screening cutoff): 26 s on 16 vCPUs (AMD EPYC).", "r²SCAN single point with band energies (18 atoms, 75 k-points, bands at 8 k-points): 11 s on 4 vCPUs (Intel Xeon).", "r²SCAN+SOC single point with band energies (18 atoms, 75 k-points, with a search for the band edges over many further k-points): 10 s on 16 vCPUs (Intel Xeon).", "Together these used 25 vCPU-minutes."]}}